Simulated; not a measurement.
{"material": "amorphous La₄₁Zr₃₀Ta₂₉ oxide", "nominal_atomic_percent": {"La": 13.95, "O": 65.99, "Ta": 9.86, "Zr": 10.2}, "how_its_cells_were_made": "The learned potential PET-MAD-S 1.6 cooled 6 melts of about 100 atoms (starting temperature 4400 to 4500 K) at 96 to 99 K/ps, with its pressure corrected to DFT's, to 45% of their starting temperature, and then to 300 K in a few ps. VASP, in r²SCAN+rVV10 without spin, then relaxed each glass's atoms and volume at 0 K. Springs kept the hot anions from pairing. So fast a quench leaves more disorder than a real glass has, and the composition may really crystallise or unmix.", "cell": "Number 2 of 6. One cell's values scatter about the glass's.", "atoms_in_the_cell": {"La": 14, "O": 66, "Ta": 10, "Zr": 10}, "structure": {"method": "A learned potential's quench, last relaxed in r²SCAN+rVV10 by our DFT code.", "cubic_cell_side_angstrom": 11.242, "positions_angstrom": {"La": [[2.65, 1.16, 0.73], [6.74, 10.01, 7.06], [1.44, 2.7, 5.9], [6.31, 1.73, 9.17], [8.46, 8.89, 10.41], [11.09, 9.7, 6.83], [9.69, 7.55, 3.31], [3.78, 0.08, 4.97], [2.54, 6.77, 3.05], [11.13, 4.1, 2.23], [5.66, 5.81, 8.73], [1.09, 8.56, 0.04], [6.32, 0.91, 2.0], [9.23, 4.29, 6.29]], "O": [[10.09, 10.64, 3.16], [7.56, 6.68, 10.91], [7.18, 8.01, 5.73], [1.9, 3.63, 3.69], [5.75, 0.71, 6.34], [7.89, 2.43, 6.9], [9.68, 6.81, 5.7], [6.28, 5.31, 1.37], [3.12, 8.2, 1.21], [1.46, 5.73, 1.23], [4.49, 9.41, 6.28], [7.02, 7.73, 8.49], [10.25, 4.49, 10.54], [1.22, 0.11, 4.77], [8.32, 8.37, 1.64], [9.31, 3.69, 3.93], [1.77, 1.51, 9.69], [4.3, 5.25, 3.98], [5.15, 7.73, 3.03], [10.44, 2.17, 5.75], [1.32, 3.25, 0.36], [7.38, 6.31, 3.51], [10.42, 1.79, 2.47], [8.25, 0.43, 8.65], [6.66, 4.05, 10.15], [2.39, 7.31, 5.44], [4.23, 8.25, 9.1], [3.63, 1.53, 2.81], [7.17, 5.66, 6.77], [11.16, 0.5, 8.01], [9.07, 5.34, 1.79], [10.34, 1.58, 11.1], [2.08, 9.76, 7.67], [1.34, 4.33, 9.31], [6.63, 4.24, 4.84], [5.15, 2.01, 0.03], [2.75, 1.16, 7.03], [0.3, 6.01, 3.77], [10.48, 7.42, 10.27], [0.96, 11.04, 1.67], [4.35, 0.15, 9.03], [8.25, 0.03, 1.04], [4.66, 6.57, 6.72], [9.36, 5.92, 8.18], [10.41, 10.04, 11.17], [7.53, 1.73, 3.87], [1.87, 6.56, 10.09], [5.61, 3.2, 2.52], [3.56, 4.03, 1.39], [9.11, 8.93, 7.77], [6.34, 10.17, 9.65], [5.61, 8.61, 0.51], [0.13, 8.76, 4.77], [4.08, 2.66, 5.13], [10.07, 2.94, 8.26], [5.4, 3.36, 7.75], [0.52, 8.42, 2.31], [4.19, 4.86, 10.47], [0.45, 4.73, 6.51], [7.61, 3.2, 1.07], [4.47, 10.73, 0.84], [5.4, 10.47, 3.36], [0.66, 7.39, 7.62], [2.65, 10.23, 10.32], [9.13, 11.23, 5.98], [2.81, 9.64, 3.36]], "Ta": [[4.66, 9.65, 10.29], [5.4, 3.84, 0.54], [2.29, 4.89, 10.99], [8.33, 7.27, 7.17], [2.5, 0.16, 8.59], [4.38, 9.3, 2.21], [0.77, 10.07, 3.4], [10.09, 0.22, 1.14], [3.78, 3.44, 3.39], [9.46, 1.22, 7.46]], "Zr": [[5.99, 6.25, 5.09], [6.01, 2.68, 6.04], [11.24, 6.08, 9.09], [7.59, 4.17, 2.97], [0.07, 2.75, 9.85], [8.38, 4.86, 11.18], [0.53, 6.54, 5.73], [3.35, 8.1, 7.08], [9.43, 1.34, 4.17], [6.74, 7.25, 1.62]]}}, "density": {"method": "The volume that VASP's r²SCAN+rVV10 gave after the learned potential's quench.", "known_error": "It was 4% from the measured density (root mean square) in 45 oxide glasses and dense films.", "g_per_cm3": 6.69}, "thermal_conductivity": {"method": "Calculated by the harmonic theory of Allen and Feldman, in r²SCAN+rVV10 without spin, by our plane-wave PAW DFT code. That relaxed the cell's atoms again at its volume, to 0.003 eV/Å, and found its force constants by perturbation theory, at 500 eV and Γ. They were interpolated to 4×4×4 wavevectors, with the long-ranged forces of the Born charges. A mode's diffusivity sums its couplings to the others by the heat flux, and we gave that sum's delta function a Gaussian's standard deviation of 1 meV, which is four spacings of the lower half of the modes. The modes have Bose–Einstein statistics, and the structure is frozen at every temperature. Anharmonicity, the long free paths of sound waves, any electrons' heat and a film's interfaces are left out.", "known_error": "It usually reads low, and it failed its check on films. For about 55 bulk oxide glasses at room temperature, it gave a median 0.8 of the measured value, and 0.65 to 1.1 for eight in ten. About a quarter of those were measured as diffusivities, which we multiplied by our own heat capacities. For 19 oxide and nitride films the median was 0.8 too, but that range was 0.5 to 1.6, and it predicted the changes between one laboratory's films no better than assuming none. In–Zn and In–Ga–Zn oxides read 0.45 to 0.75, and no oxide of Hf or Zr could be checked. Other temperatures are nearly unchecked, and the cold values can be much lower still, as Si₃N₄'s was at 100 K.", "cautions": ["Some of these results are doubtful; see the notes after them."], "at_300_k_w_per_m_k": 0.745, "along_x_y_and_z_at_300_k_w_per_m_k": [0.743, 0.752, 0.74], "by_temperature_w_per_m_k": {"100 K": 0.389, "150 K": 0.527, "200 K": 0.626, "250 K": 0.696, "300 K": 0.745, "400 K": 0.805, "500 K": 0.838, "600 K": 0.857}, "notes_on_the_results": {"cautions": ["In this cell, some interpolated modes away from Γ are imaginary, and are left out."]}}, "dielectric_response": {"method": "Perturbation theory in r²SCAN+rVV10 by our DFT code, on a shifted 2×2×2 mesh, with the ions' part from the harmonic modes at Γ. One soft mode can dominate that part in a cell.", "known_error": "These weren't themselves checked against measurements. In 356 oxide cells both constants were a median 2% above those of a method in VASP, whose static constant erred by about 25% against measured oxides. That one was 1.6 to 1.8 times too high for five of nine films with much La or Zr, and only 0.4 to 0.6 of the four highest measured constants, those of Nb₂O₅, SrTa₂O₆, LaLuO₃ and a bismuth borate.", "electronic_dielectric_constant": 4.35, "static_dielectric_constant": 26.1, "mean_born_charges_e": {"La": 4.3, "O": -2.55, "Ta": 5.78, "Zr": 5.02}}, "run_times": ["r²SCAN+rVV10 relaxation, perturbation theory with a field and Allen–Feldman sums in our DFT code (100 atoms): 1,175 s on 16 vCPUs (AMD EPYC)."]}